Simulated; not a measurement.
{"material": "amorphous SiO₂/largely crystalline HfO₂ with an oxide layer of 50% P and 50% Zr", "family": "dipole layers between amorphous silica and largely crystalline hafnia", "design": {"dopant": "Zr", "codopant": "P", "share": 50}, "added_cations_1e14_per_cm2": {"P": 3.63, "Zr": 3.63}, "method": "Learned potentials made this structure. NEP89 quenched the two films, and PET-MAD relaxed them, and then, with every mass set to 25 u, melted the middle of the stack at 5000 K, held it at 3200 K for 4.5 ps, cooled it to 1400 K in 9 ps and then to 100 K, and relaxed it. r²SCAN at 500 eV (PAW, Γ point, dipole correction) then relaxed it for up to 12 steps, towards 0.12 eV/Å. Atoms tagged 0 stayed where the potentials put them, and those tagged 2 moved as one body. The undoped stacks' and crystalline oxides' values were calculated beforehand in the DFT code, with the same PAW files. A threshold shift is the vacuum step of a blank, which is the same stack with a layer of HfO₂, less this stack's. In trials with P alone, no chain of bonds joined the silica to the hafnia in 3 of 16 cells. The shift of such a cell is that of two separate faces with the oxide between them, and not of a bonded gate stack.", "check_against_measurements": "This method missed its check: for six elements, differences between mean shifts were 0.32 V off, where 0.25 was allowed and predicting no change gives 0.44. That supports a large change's direction, and not its size. The other quantities are unchecked. No measured shift was compared for P. No measured shift was compared for Zr.", "limits": "There is no silicon channel, gate metal or fixed charge, and the layer was put at the interface by hand. The potentials have no explicit long-range electrostatics. PET-MAD's energies favour large dipoles more than r²SCAN's do, so it probably exaggerates differences between layers. The slab's free faces can set its gap. The melt's height is fixed by an assumed volume for each oxide, which the added thickness mostly repeats.", "note": "This is one small glass. Its step scatters from glass to glass by 0.6 to 1.2 V, depending on the layer, so only the mean of many is a prediction. A state's shares are as the DFT code divides it among the atoms, and another division would give other shares.", "zero_of_the_shifts": "The blank only adds HfO₂ to HfO₂, which should shift nothing, yet its vacuum step lies 0.26 ± 0.05 V from that of the stack with no layer, for an unknown cause. So the zero of these shifts is unsure by about that much, and those from the blank were mostly more negative than the measured ones.", "threshold_shift_of_all_cells_V": {"mean": -0.347, "standard_error": 0.082, "cells": 127, "mean_from_the_stack_with_no_layer": -0.082}, "r2SCAN": {"vacuum_step_hafnia_less_silica_eV": -1.465, "slab_gap_eV": 4.376, "highest_filled_state_shares": {"Si": 0.0, "O": 0.94, "Hf": 0.04, "P": 0.0, "Zr": 0.01}, "lowest_empty_state_shares": {"Si": 0.0, "O": 0.42, "Hf": 0.48, "P": 0.0, "Zr": 0.1}, "threshold_shift_V": -0.008, "largest_force_left_eV_per_angstrom": 0.955, "dopants": {"P": {"effective_coordination_number": 3.92, "oxygen_bond_angstrom": 1.539, "share_of_its_oxygens_on_Si": 0.12, "share_of_its_oxygens_on_Hf": 0.38}, "Zr": {"effective_coordination_number": 4.9, "oxygen_bond_angstrom": 2.072, "share_of_its_oxygens_on_Si": 0.05, "share_of_its_oxygens_on_Hf": 0.57}}, "Si_O_Si_bridges": 46, "oxygens_on_one_Si": 4, "O_O_bonds": 0}, "structure_from_the_learned_potentials": {"cell_angstrom": [10.5, 10.5, 30.0], "elements": "Si Si O O O O O Si O O Si O O O Si O O O Si O O Si Si O O O O Si O O O O Si O Si O Si O Si O O O O O Si O Si Si Si O O Si Si O O O O O O Si O O O O O Si O Si Si O Si O O O O Hf O Hf Hf Hf O O O O O O Hf Hf Hf O O O Hf Hf Hf O O O O O Hf O O O O Hf Hf O O Hf O Hf O O O Hf Hf O O O Hf Hf O O Hf O Hf Hf O Hf O Hf O O O O O O O O O O O O O P O Zr Zr O O O O P O O O Zr P O O P O Zr O O O O O O", "tags": "00011101010000001100100100011011000111101101111110000000010110110001011022212212211211211212211211212222111122221212121212111122212211111111222211111111111111111111111111", "positions_angstrom": [[7.484, 8.54, 6.276], [7.099, 0.85, 6.264], [1.597, 6.34, 5.934], [5.469, 0.157, 11.912], [5.594, 4.3, 12.237], [8.319, 10.328, 11.598], [4.735, 9.194, 8.942], [1.68, 9.058, 12.56], [6.748, 2.186, 5.398], [0.393, 0.788, 11.06], [2.865, 2.581, 6.401], [6.34, 3.605, 7.508], [8.898, 7.745, 6.322], [1.711, 3.65, 5.964], [1.023, 4.974, 6.575], [5.766, 0.5, 7.164], [4.266, 6.282, 11.054], [8.114, 4.708, 12.092], [5.43, 6.338, 6.039], [4.28, 2.982, 5.761], [7.082, 2.187, 11.681], [6.027, 9.98, 8.414], [9.657, 0.68, 8.094], [9.799, 2.99, 11.338], [5.428, 6.012, 7.654], [2.886, 7.628, 7.89], [1.308, 4.886, 8.177], [5.047, 4.866, 10.833], [1.761, 6.184, 10.307], [9.919, 5.189, 6.383], [6.684, 0.339, 9.639], [0.173, 4.85, 12.91], [6.574, 5.019, 8.291], [10.076, 2.051, 8.889], [5.82, 3.424, 5.968], [1.709, 2.899, 10.23], [6.911, 0.637, 11.226], [3.747, 4.467, 19.39], [2.854, 7.061, 11.054], [6.456, 7.503, 5.61], [3.717, 1.152, 10.126], [9.925, 5.301, 10.271], [7.07, 8.876, 7.824], [2.376, 7.578, 12.511], [7.029, 3.588, 12.567], [6.357, 5.004, 9.872], [9.661, 4.555, 11.694], [3.943, 0.712, 11.681], [9.812, 10.095, 10.921], [3.097, 2.569, 8.0], [2.08, 8.963, 5.804], [1.762, 10.338, 6.635], [2.645, 7.499, 6.286], [8.332, 1.097, 7.284], [2.472, 10.2, 8.078], [7.482, 9.965, 5.464], [10.321, 6.966, 8.334], [2.749, 8.511, 10.288], [4.007, 6.961, 5.596], [0.583, 5.852, 9.287], [2.8, 10.224, 12.264], [2.395, 1.121, 5.88], [9.556, 10.019, 9.285], [4.093, 3.83, 10.057], [0.201, 0.15, 6.964], [9.241, 6.435, 7.213], [7.943, 5.784, 7.904], [0.268, 2.219, 10.351], [3.154, 8.936, 8.812], [0.229, 8.989, 11.744], [3.166, 2.611, 9.596], [5.884, 4.93, 5.312], [5.56, 4.144, 22.672], [5.562, 7.644, 22.665], [8.088, 0.65, 22.866], [0.558, 0.621, 20.526], [8.085, 7.648, 22.863], [4.303, 0.644, 24.249], [5.195, 7.841, 20.508], [9.553, 4.146, 24.261], [2.833, 7.641, 22.856], [8.861, 7.377, 19.755], [9.602, 2.102, 20.458], [0.313, 0.657, 22.668], [9.63, 5.888, 17.786], [4.314, 9.612, 20.394], [4.305, 4.142, 24.255], [7.626, 3.561, 16.072], [5.499, 0.625, 20.609], [5.593, 2.396, 24.629], [7.228, 5.254, 16.951], [0.309, 4.144, 22.678], [9.554, 7.647, 24.25], [7.766, 5.762, 18.814], [0.341, 7.759, 20.444], [3.154, 2.39, 24.684], [1.547, 9.361, 21.038], [3.81, 7.129, 19.373], [0.345, 9.398, 24.612], [0.734, 2.734, 15.985], [1.722, 9.394, 23.145], [0.311, 7.643, 22.667], [2.837, 0.647, 22.859], [3.155, 9.392, 24.67], [9.645, 9.669, 20.554], [0.186, 4.078, 20.525], [7.974, 2.489, 19.389], [6.732, 2.456, 21.094], [8.404, 5.902, 24.683], [9.557, 0.648, 24.252], [5.564, 0.654, 22.67], [1.718, 2.394, 23.158], [8.832, 4.47, 19.907], [5.593, 9.395, 24.617], [1.604, 2.435, 21.017], [6.97, 5.896, 23.154], [2.679, 2.77, 19.137], [8.085, 4.147, 22.875], [3.533, 1.969, 17.578], [3.155, 5.897, 24.68], [8.093, 9.275, 19.467], [6.972, 9.398, 23.153], [4.276, 2.17, 20.372], [6.325, 5.968, 20.685], [9.042, 9.181, 16.025], [6.771, 9.283, 21.053], [4.302, 7.641, 24.244], [1.717, 5.891, 23.157], [8.406, 9.397, 24.681], [5.318, 4.059, 20.485], [0.344, 5.899, 24.629], [6.969, 2.398, 23.16], [6.286, 2.203, 16.547], [8.827, 2.559, 17.516], [3.787, 2.218, 12.338], [3.08, 10.371, 15.486], [1.25, 7.622, 18.683], [5.282, 9.778, 17.247], [1.079, 1.131, 18.668], [2.412, 8.05, 16.122], [8.406, 2.396, 24.688], [5.593, 5.895, 24.621], [0.345, 2.394, 24.632], [2.834, 4.143, 22.872], [1.032, 5.912, 21.012], [5.847, 8.362, 17.146], [9.873, 7.314, 15.737], [1.015, 4.114, 14.562], [2.733, 6.851, 17.758], [6.582, 3.94, 18.982], [1.197, 5.626, 16.267], [7.104, 8.429, 16.244], [1.734, 2.27, 13.735], [10.147, 5.934, 16.367], [9.552, 4.795, 15.486], [6.461, 7.978, 18.628], [1.148, 4.001, 18.862], [10.397, 1.32, 16.902], [1.953, 9.384, 15.56], [7.26, 3.354, 14.132], [9.078, 9.831, 17.827], [3.192, 2.726, 13.686], [9.154, 0.496, 15.418], [4.667, 1.114, 16.349], [4.179, 2.184, 14.701], [4.826, 7.306, 16.847], [3.035, 4.251, 13.871], [1.282, 9.203, 14.142], [0.747, 9.861, 16.391], [7.051, 0.64, 19.254]]}, "structure_after_r2SCAN": {"cell_angstrom": [10.5, 10.5, 30.0], "elements": "Si Si O O O O O Si O O Si O O O Si O O O Si O O Si Si O O O O Si O O O O Si O Si O Si O Si O O O O O Si O Si Si Si O O Si Si O O O O O O Si O O O O O Si O Si Si O Si O O O O Hf O Hf Hf Hf O O O O O O Hf Hf Hf O O O Hf Hf Hf O O O O O Hf O O O O Hf Hf O O Hf O Hf O O O Hf Hf O O O Hf Hf O O Hf O Hf Hf O Hf O Hf O O O O O O O O O O O O O P O Zr Zr O O O O P O O O Zr P O O P O Zr O O O O O O", "tags": "00011101010000001100100100011011000111101101111110000000010110110001011022212212211211211212211211212222111122221212121212111122212211111111222211111111111111111111111111", "positions_angstrom": [[7.484, 8.54, 6.276], [7.099, 0.85, 6.264], [1.597, 6.34, 5.934], [5.406, 0.241, 11.928], [5.42, 4.375, 12.168], [8.255, 10.471, 11.591], [4.735, 9.194, 8.942], [1.577, 9.139, 12.725], [6.748, 2.186, 5.398], [0.371, 0.832, 11.057], [2.865, 2.581, 6.401], [6.34, 3.605, 7.508], [8.898, 7.745, 6.322], [1.711, 3.65, 5.964], [1.023, 4.974, 6.575], [5.766, 0.5, 7.164], [4.149, 6.396, 11.04], [7.949, 4.732, 12.015], [5.43, 6.338, 6.039], [4.28, 2.982, 5.761], [6.913, 2.298, 11.408], [6.027, 9.98, 8.414], [9.657, 0.68, 8.094], [9.684, 2.992, 11.33], [5.428, 6.012, 7.654], [2.886, 7.628, 7.89], [1.308, 4.886, 8.177], [4.917, 4.982, 10.772], [1.634, 6.269, 10.362], [9.919, 5.189, 6.383], [6.641, 0.343, 9.62], [-0.049, 4.976, 12.812], [6.574, 5.019, 8.291], [10.076, 2.051, 8.889], [5.82, 3.424, 5.968], [1.628, 2.99, 10.235], [6.825, 0.704, 11.179], [3.09, 4.713, 18.764], [2.728, 7.166, 11.09], [6.456, 7.503, 5.61], [3.622, 1.274, 10.253], [9.836, 5.244, 10.164], [7.07, 8.876, 7.824], [2.258, 7.663, 12.556], [6.833, 3.608, 12.386], [6.267, 5.064, 9.859], [9.49, 4.568, 11.594], [3.858, 0.777, 11.784], [9.76, 10.169, 10.96], [3.097, 2.569, 8.0], [2.08, 8.963, 5.804], [1.762, 10.338, 6.635], [2.645, 7.499, 6.286], [8.332, 1.097, 7.284], [2.472, 10.2, 8.078], [7.482, 9.965, 5.464], [10.321, 6.966, 8.334], [2.696, 8.588, 10.293], [4.007, 6.961, 5.596], [0.55, 5.84, 9.278], [2.739, 10.264, 12.382], [2.395, 1.121, 5.88], [9.534, 10.044, 9.315], [3.96, 3.951, 10.008], [0.201, 0.15, 6.964], [9.241, 6.435, 7.213], [7.943, 5.784, 7.904], [0.212, 2.257, 10.362], [3.154, 8.936, 8.812], [0.142, 9.108, 11.885], [3.081, 2.682, 9.598], [5.884, 4.93, 5.312], [4.627, 4.582, 22.504], [4.629, 8.082, 22.497], [7.154, 1.088, 22.698], [-0.379, 1.015, 20.382], [7.151, 8.086, 22.695], [3.37, 1.082, 24.081], [4.384, 8.21, 20.434], [8.62, 4.584, 24.093], [1.9, 8.079, 22.688], [8.148, 7.765, 19.412], [8.732, 2.56, 20.267], [-0.62, 1.095, 22.5], [8.947, 6.473, 17.188], [3.47, 9.977, 20.169], [3.372, 4.58, 24.086], [7.073, 3.517, 15.821], [4.498, 1.105, 20.346], [4.66, 2.834, 24.461], [6.678, 5.221, 16.603], [-0.624, 4.582, 22.51], [8.62, 8.085, 24.082], [7.188, 6.162, 18.272], [-0.501, 8.143, 20.267], [2.221, 2.828, 24.516], [0.645, 9.796, 20.843], [3.026, 7.175, 19.552], [-0.588, 9.836, 24.444], [0.059, 2.558, 15.754], [0.788, 9.832, 22.977], [-0.622, 8.081, 22.499], [1.904, 1.085, 22.69], [2.221, 9.83, 24.502], [8.707, 10.094, 20.393], [-0.576, 4.497, 20.318], [7.146, 2.887, 19.16], [5.887, 2.919, 20.846], [7.47, 6.34, 24.514], [8.624, 1.086, 24.084], [4.631, 1.092, 22.502], [0.784, 2.832, 22.99], [8.233, 4.867, 19.346], [4.66, 9.833, 24.448], [0.72, 2.842, 20.816], [6.036, 6.334, 22.986], [1.97, 3.016, 19.105], [7.152, 4.585, 22.707], [3.398, 1.629, 18.364], [2.222, 6.335, 24.512], [7.206, 9.654, 19.268], [6.039, 9.836, 22.985], [3.332, 2.838, 20.649], [5.472, 6.345, 20.853], [8.571, 8.972, 15.995], [5.893, 9.765, 20.879], [3.369, 8.079, 24.076], [0.784, 6.329, 22.989], [7.473, 9.835, 24.513], [4.584, 4.569, 20.301], [-0.59, 6.337, 24.46], [6.036, 2.836, 22.992], [5.584, 2.358, 16.371], [8.146, 2.541, 17.326], [3.676, 2.224, 12.601], [2.43, 10.225, 16.352], [0.531, 7.598, 18.719], [5.036, 9.714, 16.913], [0.336, 1.502, 18.538], [1.794, 7.782, 16.303], [7.472, 2.834, 24.52], [4.66, 6.333, 24.453], [-0.588, 2.832, 24.463], [1.9, 4.581, 22.704], [0.146, 6.304, 20.918], [5.288, 8.213, 17.11], [9.381, 7.305, 14.961], [0.522, 4.026, 14.451], [1.98, 6.476, 18.041], [5.868, 4.474, 18.837], [0.532, 5.58, 15.975], [6.702, 7.951, 16.466], [1.274, 2.326, 13.406], [9.547, 6.048, 15.842], [8.94, 4.771, 15.208], [5.693, 8.084, 18.703], [0.637, 4.588, 18.75], [9.67, 1.206, 16.763], [1.455, 9.179, 15.889], [6.955, 3.136, 13.901], [8.35, 10.057, 17.686], [2.724, 2.577, 13.793], [8.598, 0.175, 15.202], [4.134, 1.028, 16.605], [3.232, 1.707, 14.92], [4.219, 7.212, 16.917], [2.669, 4.045, 14.233], [1.241, 9.297, 14.32], [0.056, 9.586, 16.494], [6.137, 1.053, 19.033]]}, "run_times": ["melt and quench of 2 cells with the learned potential PET-MAD, 64 runs (170 atoms): 2,089 to 5,265 s each on 4 vCPUs (AMD EPYC, Intel Xeon).", "r²SCAN relaxation, 128 runs (170 atoms): 126 to 1,198 s each on 16 vCPUs (AMD EPYC, Intel Xeon).", "HSE06 single point, 4 runs (170 atoms): 763 to 935 s each on 16 vCPUs (Intel Xeon)."]}